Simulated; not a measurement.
{"formula": "HfZrPtCu", "space_group": "Amm2", "property": "Bader charges", "method": {"name": "r²SCAN, with Bader's analysis of the density", "program": "our DFT code", "known_error": "In our tests on over 100 crystals, our DFT code's and VASP's mean charges of an element differed by 0.01 e in the median, and by about 0.3 e at most, in perchlorates, where our DFT code's match a calculation with all the electrons."}, "notes": ["A Bader charge is not an oxidation state: in a salt it's usually smaller, and in an alloy it also counts how the atoms share the space.", "Our own script averages the atoms' charges, and gives any maximum of the density on a bond between two like atoms of a non-metal or metalloid to those atoms.", "Electrons between the atoms, as in an electride, count as an atom's unless the density has a maximum there.", "The values leave out spin–orbit coupling."], "caution": "The crystal's structure or ground state is in some doubt; see the notes after the results.", "structure": {"cell": {"a": 4.206, "b": 3.381, "c": 10.22}, "sites": [["Hf", "2a", 0, 0, 0], ["Zr", "2b", 0.5, 0, 0.2852], ["Pt", "2b", 0.5, 0, 0.5593], ["Cu", "2a", 0, 0, 0.7264]], "relaxed_in": "r²SCAN", "starting_structure": "a calculated one from the Alexandria database"}, "values": {"mean_charges_e": {"Hf": 1.68, "Zr": 1.58, "Pt": -2.08, "Cu": -1.18}, "mean_basin_volumes_Å3": {"Hf": 14.3, "Zr": 14.7, "Pt": 25.1, "Cu": 18.6}}, "ground_state": {"method": "r²SCAN", "program": "our DFT code", "energy_above_hull_meV_per_atom": 23, "magnetic_order": "ferromagnetic", "kind_of_order_is_decided_in_this_method": false}, "notes_on_the_results": {"notes": ["The remaining notes are on the crystal's structure and ground state.", "The magnetic order is undecided, since the lowest states are too close to rank with confidence. DFT often gives a metal weak moments that the real one lacks, so this one's may not be real."]}, "run_times": {"this_property": ["Our DFT code, r²SCAN single point with Bader charges (4 atoms, 3,000 k-points, spin-polarised): 76 s on 16 vCPUs (AMD EPYC)."]}}